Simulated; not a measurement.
{"formula": "Y0.75La1.25O3", "space_group": "Ia-3", "property": "random alloy", "of": {"alloy": "(Y1-xLax)2O3", "x": 0.625}, "method": {"name": "r²SCAN on a special quasirandom cell of 120 atoms, at 0 K and without the entropy of mixing; the gap is HSE06's without spin–orbit coupling, self-consistent on one k-point, plus what a dense mesh adds in the end members, and with degenerate band edges averaged", "program": "The DFT code, and icet 4.0 for the arrangement", "known_error": "In our tests on crystals other than halides to which it gave 4 to 6 eV, HSE06 missed 14 measured band gaps by 0.4 eV on average, nearly always too narrow, and 28 edges of absorption by as much, either way; in 15 alloys, mostly of tetrahedral semiconductors, its bowing was 0.2 eV off on average."}, "notes": ["The distances are means over each shared site's 6 nearest atoms.", "Y is spread evenly over 2 kinds of site, though real atoms may prefer one.", "The formation energy is relative to double hcp La, hcp Y (ferromagnetic in r²SCAN, unlike the real metal; the moments lower it by about 40 meV per atom) and O₂ molecules."], "structure": {"cell": {"a": 11.089}, "sites": [[{"Y": 0.375, "La": 0.625}, "8a", 0, 0, 0], [{"Y": 0.375, "La": 0.625}, "24d", 0.2799, 0, 0.25], ["O", "48e", 0.1004, 0.1396, 0.6288]], "relaxed_in": "r²SCAN", "starting_structure": "one between the relaxed Y2O3 and La2O3, both begun in the structure of Y2O3, which is a measured one from the Crystallography Open Database"}, "values": {"band_gap_eV": 5.04, "band_gap_with_spin_orbit_eV": 5.03, "gap_type": "indirect", "valence_top_at": "H", "conduction_bottom_at": "Γ", "least_direct_gap_eV": 5.23, "bowing_at_this_x_eV": 0.69, "end_members_gaps_in_this_structure_eV": {"Y2O3": 5.65, "La2O3": 4.92}, "mixing_energy_meV_per_atom": 22.9, "interaction_parameter_eV_per_shared_site": 0.244, "formation_energy_eV_per_atom": -3.729, "density_g_per_cm3": 5.62, "volume_Å3_per_atom": 17.05, "volume_above_vegards_law_percent": 0.0, "mean_nearest_neighbour_distances_Å": {"Y–O": 2.32, "La–O": 2.43}}, "ground_state": {"method": "r²SCAN", "program": "dft", "energy_above_hull_meV_per_atom": 23}, "notes_on_the_results": {"notes": ["The structure is the supercell's average, in Y2O3's symmetry, and the atoms lie up to 0.22 Å from its sites. A learned potential took the relaxation's first steps, and DFT finished it.", "Another structure of this formula, one built by analogy with a form of Gd₅Y₃O₁₂, in space group I2_12_12_1, lies 3 meV per atom above the crystal, which counts as a tie, and has nearly the same volume."]}, "run_times": {"this_property": ["The learned potential PET-MAD, first guess at the structure, which DFT may not use, 2 runs (40 atoms): 13 s each on 4 vCPUs.", "r²SCAN single point, 4 runs (40 atoms): from 15 s (4×4×4 k-mesh) to 53 s (3×3×3 k-mesh, spin-polarised) on 4 vCPUs, summing to 2.1 min.", "r²SCAN single point, 2 runs (40 atoms): 11 s (4×4×4 k-mesh) and 18 s (3×3×3 k-mesh, spin-polarised) on 16 vCPUs (AMD EPYC).", "r²SCAN relaxation, 3 runs: from 12 s (40 atoms, 3×3×3 k-mesh, 4 steps) to 8.9 min (120 atoms, 2×2×2 k-mesh, 4 steps) on 16 vCPUs (AMD EPYC), summing to 9.7 min.", "r²SCAN single point with band energies, 2 runs (40 atoms, 3×3×3 k-mesh): 2 s (bands at 12 k-points) and 3 s (bands at 26 k-points) on one H100 GPU.", "r²SCAN single point with band energies, 4 runs: from 15 s (40 atoms, 3×3×3 k-mesh, bands at 14 k-points) to 5.6 min (120 atoms, 1 k-point, bands at 14 k-points) on 16 vCPUs (AMD EPYC), summing to 6.5 min.", "r²SCAN single point with band energies, 2 runs (40 atoms, 3 k-points, bands at 3 k-points): 17 to 24 s each on 4 vCPUs (Intel Xeon).", "The learned potential PET-MAD, relaxations of the shaken end members, with the choice of their supercell (120 atoms): 41 s on 4 vCPUs (Intel Xeon).", "HSE06 single point with band energies, 4 runs (40 atoms, bands at 3 k-points): from 2.7 min to 5.0 min (both of those: 3 k-points) on 16 vCPUs, summing to 15 min.", "icet and the learned potential PET-MAD, search for a special quasirandom structure, and its relaxation to start DFT from (120 atoms): 45 s on 4 vCPUs (Intel Xeon).", "r²SCAN+SOC single point with band energies, 2 runs (40 atoms, 3 k-points, bands at 3 k-points): 1.8 to 2.2 min each on 16 vCPUs.", "HSE06 single point with unfolded bands (120 atoms, 1 k-point, bands at 3 k-points): 44 min on 16 vCPUs (AMD EPYC).", "Together these used 22 vCPU-hours and 5 s of an H100.", "Its runs, timed or not, include those on its pure end members."]}}